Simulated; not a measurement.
{"material": "GaSe-type Ga₂SSe (Se–Ga–Ga–S from the bottom) on GaSe-type Ga₂SSe (S–Ga–Ga–Se from the bottom), parallel", "series": ["One layer on GaSe-type Ga₂SSe (S–Ga–Ga–Se from the bottom), parallel, on a common lattice: the upper layer changes", "GaSe-type Ga₂SSe (Se–Ga–Ga–S from the bottom) on one layer, parallel, on a common lattice: the lower layer changes", "Bilayers of one compound, of GaSe's type, in which one layer is the mirror image of the other: the compound changes"], "method": "Plane-wave PAW DFT in VASP, with static nuclei and a dipole correction, for a free-standing stack. It's relaxed in r²SCAN+rVV10 at 480 eV and 12×12 k-points, and again in each of rev-vdW-DF2, optB86b-vdW and LDA, on that method's own lattice. The lattice is the lone layer's. HSE06-D3(BJ) gives single points on the r²SCAN+rVV10 structures, at 350 eV and 9×9 k-points. Levels are generalised Kohn–Sham ones, on the mesh and the lines of symmetry, or for HSE06 on its mesh and at the main method's edges and valleys. Spin–orbit coupling is left out unless it's named, and starts with spin were tried in r²SCAN+rVV10. Each layer's type of structure is assumed, and it may never have been made in that form. The whole upper layer is shifted along the cell's long diagonal, and at each shift only its mean place in the plane is held. Each stacking keeps its symmetry, which in the hollows is threefold. Barriers and stresses are read from a Fourier series through those energies and slopes. Real bilayers switch by moving their walls, so the barrier gives no coercive field. The FFT grids are set by hand, so that compared runs share them, and VASP warns wherever one is under its accurate size.", "definitions": "In the eclipsed stacking the facing anions lie over each other, and the hollow ones are a third and two thirds of the cell's long diagonal from it. A stacking's letters are its planes' sites from the bottom, with capitals for the anions and a space between layers. Two layers are parallel if the sites run the same way from the first plane of each to its second. The binding energy is against the layers alone on the same lattice, per area of one interface, and a spacing is between the facing planes of atoms. The potential's step is the electrostatic potential in the vacuum above less that below, and so is positive where the dipole points up. An electron's vacuum level is that much higher below than above. The polarisation is the dipole per area, which is ε₀ times the step. The moved electrons are those that cross the middle of a gap as the layers are put together.", "known_errors": ["Against measurements, r²SCAN+rVV10's mean absolute error, as a share of their mean, is 16% for the steps of BN's and four dichalcogenides' parallel stacks of 2 to 6 layers (chiefly Wang et al., arXiv:2108.07659, and Cao et al., arXiv:2407.20303; 14 values, mostly too low; 18% in changes between like cases, with 13 of 16 the right way; mark met); 2.8% for a BN bilayer's steps up to 1.7 GPa (arXiv:2609.30491; 5 values, mostly too high; 13% in changes between like cases, with 10 of 10 the right way; mark met); 6% for the splittings at K between the layers of WSe₂ (2 values; 36% in changes between like cases, with 1 of 1 the right way; mark met); 7% for bilayers' shear modes (10 values, mostly too low; 29% in changes between like cases, with 4 of 4 the right way; mark met); 6% for their breathing modes (7 values, mostly too low; 48% in changes between like cases, with 5 of 5 the right way; mark met); 51% for a shear wall's width in WS₂ (Weston et al., arXiv:1911.12664, who don't define it; 1 value, too high; mark missed); 0.3% for hexagonal layers' lattice constants, against their bulk crystals' (11 values, mostly too high; 2.2% in changes between like cases, with 53 of 53 the right way; mark met); 1.6% for the distances between layers' middles, against their bulk crystals' (13 values, mostly too high; 3.4% in changes between like cases, with 67 of 67 the right way; mark met). The marks are our own, and were set beforehand.", "Barriers and binding energies weren't checked against measurements. In an early sample of these bilayers, the bridge's energy differs from the RPA's by 6% (40 cases, and 30% at worst) in r²SCAN+rVV10, and by 77% (40 cases, mostly above, and 124% at worst) in HSE06-D3(BJ). Neither the RPA nor HSE06-D3(BJ) has its own spacings, on which that energy depends steeply.", "The LDA has no long-range dispersion. Its binding energies in an early sample of bilayers differ from r²SCAN+rVV10's by 34% (144 cases, mostly below, and 50% at worst).", "In an early sample, Quantum ESPRESSO differs from VASP by 7% (47 cases, mostly below, and at worst −9.9 against +1.9 mV) in the step, and 11% (56 cases, mostly below, and 18% at worst) in the bridge's energy. Each such percentage is the sum of the differences' sizes over the sum of the values'. A later case can differ by more than the sample's worst.", "A Janus layer's own step differs between the codes through Quantum ESPRESSO's potentials, which were made for PBE. In one MoSSe layer its step is 11% under VASP's with PseudoDojo's and 5% over with SG15's, while harder potentials move VASP's by under 2%.", "Band edges and gaps weren't checked against measurements. These methods' gaps, HSE06's included, are usually under a free layer's quasiparticle gap."], "layers_from_the_bottom": [{"layer": "GaSe-type Ga₂SSe (S–Ga–Ga–Se from the bottom)", "structure": "of GaSe's type", "r²SCAN+rVV10": {"own_lattice_constant_A": 3.664, "strain_percent": 0.0, "size_of_its_own_step_V": 0.216}}, {"layer": "GaSe-type Ga₂SSe (Se–Ga–Ga–S from the bottom)", "structure": "of GaSe's type", "r²SCAN+rVV10": {"own_lattice_constant_A": 3.664, "strain_percent": 0.0, "size_of_its_own_step_V": 0.216}}], "symmetry": "The two hollow stackings are each other's mirror images, with the same energy and opposite dipoles. So only the first is listed, and the bridge and the eclipsed stacking have no vertical dipole.", "lattice_constant_A": {"r²SCAN+rVV10": 3.664, "rev-vdW-DF2": 3.693, "optB86b-vdW": 3.684, "LDA": 3.62}, "binding_energy_in_the_lower_hollow_meV_per_A2": {"r²SCAN+rVV10": 15.12, "LDA": 8.8}, "stackings": {"first hollow": {"sites": "AbbA BccB", "spacing_A": {"r²SCAN+rVV10": 3.341, "rev-vdW-DF2": 3.245, "optB86b-vdW": 3.247, "LDA": 3.138}, "potential's_step_mV": {"r²SCAN+rVV10": -17.1, "rev-vdW-DF2": -24.5, "optB86b-vdW": -23.6, "LDA": -28.7, "HSE06-D3(BJ)": -15.7}, "upward_force_left_on_the_upper_layer_eV_per_A_per_cell": {"HSE06-D3(BJ)": -0.087}, "electrons_moved_up_1e12_per_cm2": {"r²SCAN+rVV10": [0.57]}, "rise_of_the_mean_potential_at_the_atoms_between_the_layers_mV": {"r²SCAN+rVV10": -17.2, "rev-vdW-DF2": -24.3, "rev-vdW-DF2 with spin–orbit coupling": -24.3, "optB86b-vdW": -23.2, "LDA": -29.2, "HSE06": -15.5}, "shear_mode_of_rigid_layers_per_cm": {"r²SCAN+rVV10": 13.4, "optB86b-vdW": 14.0, "LDA": 14.5}, "breathing_mode_of_rigid_layers_per_cm": {"r²SCAN+rVV10": 26.2, "rev-vdW-DF2": 26.9, "optB86b-vdW": 27.0, "LDA": 26.8}, "gap_eV": {"r²SCAN+rVV10": 2.222, "rev-vdW-DF2": 1.616, "rev-vdW-DF2 with spin–orbit coupling": 1.603, "optB86b-vdW": 1.705, "LDA": 1.776, "HSE06": 2.673}, "valence_and_conduction_edges_against_the_vacuum_above_eV": {"r²SCAN+rVV10": [-6.075, -3.853], "rev-vdW-DF2": [-6.036, -4.419], "rev-vdW-DF2 with spin–orbit coupling": [-6.021, -4.418], "optB86b-vdW": [-6.007, -4.302], "LDA": [-5.947, -4.171], "HSE06": [-6.345, -3.671]}, "their_places": {"r²SCAN+rVV10": ["0.17 of the way from Γ to K, with 49% and 51% on the layers from the bottom", "M, with 54% and 46% on the layers from the bottom"], "rev-vdW-DF2 with spin–orbit coupling": ["0.17 of the way from Γ to K, with 47% and 53% on the layers from the bottom", "Γ, with 51% and 49% on the layers from the bottom"], "HSE06": ["0.17 of the way from Γ to K, with 49% and 51% on the layers from the bottom", "M, with 55% and 45% on the layers from the bottom"]}}, "bridge": {"sites": "midway between the hollows", "energy_over_the_first_hollow_meV_per_cell": {"r²SCAN+rVV10": 12.19, "LDA": 12.63, "HSE06-D3(BJ)": 18.34}, "spacing_A": {"r²SCAN+rVV10": 3.437, "LDA": 3.27}, "upward_force_left_on_the_upper_layer_eV_per_A_per_cell": {"HSE06-D3(BJ)": -0.082}}, "eclipsed": {"sites": "AbbA AbbA", "energy_over_the_first_hollow_meV_per_cell": {"r²SCAN+rVV10": 60.72, "LDA": 51.81, "HSE06-D3(BJ)": 97.55}, "spacing_A": {"r²SCAN+rVV10": 3.94, "rev-vdW-DF2": 3.848, "optB86b-vdW": 3.839, "LDA": 3.821}, "upward_force_left_on_the_upper_layer_eV_per_A_per_cell": {"HSE06-D3(BJ)": -0.077}}}, "sliding_between_the_hollows": {"change_in_the_step_from_the_first_to_the_second_mV": {"r²SCAN+rVV10": 34.1, "rev-vdW-DF2": 49.1, "optB86b-vdW": 47.1, "LDA": 57.4, "HSE06-D3(BJ)": 31.5}, "half_the_change_in_polarisation_pC_per_m": {"r²SCAN+rVV10": 0.151, "rev-vdW-DF2": 0.217, "optB86b-vdW": 0.209, "LDA": 0.254, "HSE06-D3(BJ)": 0.139}, "methods_agree_on_that_change's_sign": "yes", "barrier_from_the_lower_hollow_meV_per_cell": {"r²SCAN+rVV10": 12.19, "LDA": 12.63}, "barrier_from_the_lower_hollow_meV_per_A2": {"r²SCAN+rVV10": 1.049, "LDA": 1.113}, "largest_shear_stress_out_of_the_lower_hollow_MPa": {"r²SCAN+rVV10": 248.0, "LDA": 270.0}}, "lone_wall_between_opposite_domains": {"model": "These are worked out from each method's sliding curve and the layer's stiffness, by the continuum Frenkel–Kontorova model of two flat sheets that share the strain, and not from a cell with a wall in it. A shear wall runs along the slip, and a tensile one across it. The width is the slip over its steepest gradient.", "layer's_C11_and_C12_N_per_m": {"r²SCAN+rVV10": [88.6, 21.9], "rev-vdW-DF2": [78.3, 17.7], "optB86b-vdW": [79.4, 18.2], "LDA": [86.5, 20.5]}, "shear_wall's_energy_eV_per_nm": {"r²SCAN+rVV10": 0.659, "optB86b-vdW": 0.652, "LDA": 0.676}, "shear_wall's_width_nm": {"r²SCAN+rVV10": 4.72, "optB86b-vdW": 4.41, "LDA": 4.5}, "tensile_wall's_energy_eV_per_nm": {"r²SCAN+rVV10": 1.074, "optB86b-vdW": 1.051, "LDA": 1.095}, "tensile_wall's_width_nm": {"r²SCAN+rVV10": 7.68, "optB86b-vdW": 7.11, "LDA": 7.28}}, "r²SCAN+rVV10_along_the_long_diagonal": {"shift_from_the_eclipsed_stacking_A": [0.0, 1.058, 2.115, 2.644, 3.173], "energy_meV_per_cell": [60.72, 37.25, 0.0, 6.87, 12.19], "spacing_A": [3.94, 3.684, 3.341, 3.402, 3.437], "potential's_step_mV": [0.0, -2.5, -17.1, -10.7, 0.0]}, "r²SCAN+rVV10_structure_in_the_first_hollow": {"cell_A": [[3.1732, -1.8321, 0.0], [3.1732, 1.8321, 0.0], [0.0, 0.0, 27.0]], "fractional_positions": {"S": "0.0000 0.0000 0.2651; 0.3333 0.3333 0.7349", "Ga": "0.3333 0.3333 0.3034; 0.3333 0.3333 0.3936; 0.6667 0.6667 0.6064; 0.6667 0.6667 0.6966", "Se": "0.0000 0.0000 0.4381; 0.3333 0.3333 0.5619"}}, "run_times": ["r²SCAN+rVV10 relaxation in VASP, 3 runs (4 atoms): 152 to 804 s each on 8 vCPUs (AMD EPYC, Intel Xeon).", "r²SCAN+rVV10 relaxation in VASP, 4 runs (4 to 8 atoms): 542 to 726 s each on 16 vCPUs (AMD EPYC, Intel Xeon).", "r²SCAN+rVV10 relaxation in VASP, 4 runs (8 atoms): 570 to 928 s each on 32 vCPUs (AMD EPYC).", "r²SCAN+rVV10 single point and bands in VASP (8 atoms): 317 s on 32 vCPUs (AMD EPYC).", "r²SCAN+rVV10 single points in VASP (8 atoms): 666 s on 16 vCPUs (AMD EPYC).", "rev-vdW-DF2 relaxation in VASP, 6 runs (4 to 8 atoms): 105 to 364 s each on 8 vCPUs (AMD EPYC, Intel Xeon).", "rev-vdW-DF2 relaxation in VASP, 3 runs (8 atoms): 390 to 521 s each on 16 vCPUs (AMD EPYC, Intel Xeon).", "rev-vdW-DF2 single point and bands in VASP (8 atoms): 252 s on 16 vCPUs (AMD EPYC).", "rev-vdW-DF2 single point and bands with spin–orbit coupling in VASP (8 atoms): 598 s on 32 vCPUs (AMD EPYC).", "rev-vdW-DF2 single points in VASP (8 atoms): 699 s on 8 vCPUs (AMD EPYC).", "optB86b-vdW relaxation in VASP, 6 runs (4 to 8 atoms): 99 to 493 s each on 8 vCPUs (AMD EPYC, Intel Xeon).", "optB86b-vdW relaxation in VASP, 3 runs (8 atoms): 259 to 321 s each on 16 vCPUs (AMD EPYC, Intel Xeon).", "optB86b-vdW single point and bands in VASP (8 atoms): 165 s on 16 vCPUs (AMD EPYC).", "optB86b-vdW single points in VASP (8 atoms): 471 s on 8 vCPUs (AMD EPYC).", "LDA relaxation in VASP, 6 runs (4 to 8 atoms): 103 to 416 s each on 8 vCPUs (AMD EPYC, Intel Xeon).", "LDA relaxation in VASP, 3 runs (8 atoms): 218 to 290 s each on 16 vCPUs (AMD EPYC).", "LDA single point and bands in VASP (8 atoms): 159 s on 16 vCPUs (AMD EPYC).", "LDA single points in VASP (8 atoms): 583 s on 8 vCPUs (AMD EPYC).", "HSE06-D3(BJ) single point in VASP, 3 runs (8 atoms): 1,338 to 2,936 s each on 32 vCPUs (AMD EPYC).", "r²SCAN+rVV10 single points with spin in VASP (8 atoms): 845 s on 16 vCPUs (AMD EPYC).", "r²SCAN+rVV10 single points of the layers, together and alone, in VASP (8 atoms): 469 s on 16 vCPUs (AMD EPYC)."]}